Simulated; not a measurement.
{"property": "XPS core-level shifts at a defect", "host": "4H-SiC", "formula": "SiC", "space_group": "P6_3mc", "defect": "vanadium (V, which isn't a vacancy) on a site of Si next to an interstitial F", "symbol": "V_Si–F_i(0)", "charge": 0, "series": ["Core-level shifts of V in 4H-SiC", "Core-level shifts of F in 4H-SiC", "Core-level shifts of the host's atoms around a guest on a site of Si next to an interstitial F in 4H-SiC"], "method": "Every value is calculated by DFT, and not measured, in the plane-wave PAW program VASP 6.6.1. The cell has 160 sites, on a lattice from r²SCAN in our DFT code, with one mean-value k-point, a cutoff of 410 eV and the PAW files C, F, Si_GW and V_sv. The start is the lowest state of this charge in an earlier search of many sites, shapes and spins, in r²SCAN and HSE06. Its relaxation is in the meta-GGA r²SCAN, as a closed shell. That state's bonds, charges and core levels are used to choose at most three atoms, within 5.5 Å of the defect. On that structure, r²SCAN, the screened hybrid HSE06 and the GGA PBEsol give each one's binding energy as the difference of two total energies (ΔSCF), without and with a whole core hole. Its electron leaves the cell, the valence electrons relax, and the atoms and the other core electrons are held. The hole has no spin, and there is no spin–orbit coupling. Such an energy holds a constant of the PAW file, so only its shift is given, from a reference in the same supercell. Our own code aligns each cell with the perfect one by its far atoms' core levels, and takes out the potential of a charged defect's images, as Kumagai and Oba's point charges (Phys. Rev. B 89, 195205) in the crystal's calculated static permittivity. Bader charges are from critic2, with the smooth valence density summed in the whole density's basins, so they can differ from all-electron ones. The warm-ups start from neutral atoms' density, which in a charged cell draws a harmless warning from VASP's mixer (BRMIX).", "definitions": "A positive shift is to a higher binding energy. It's that between two peaks of one sample, with one Fermi level, in the limit of few defects. A defect that moves the Fermi level also moves all the peaks together, which isn't counted. A charged defect's own potential is counted, with no screening by free carriers or by a nearby defect of the other sign. The initial-state part is from the Kohn–Sham core level in the ground state, and the screening part is the rest, which is negative where the electrons screen the hole better than at the reference. The final state is the one that an SCF with a closed shell reached, and there are no satellites, widths or intensities. Few atoms lie beside a dilute defect, so a shift doesn't show that its peak could be seen. A small v is a vacancy.", "lab_check": "This method missed its lab check, whose mark was a mean miss of 25%. On 36 shifts of a host's atom with one or two known bonds changed, r²SCAN's mean miss was 0.63 eV, or 56% of the measured shifts' mean size (59% in HSE06 and 52% in PBEsol). Of the 34 that were measured at 0.3 eV or more, it gave 33 the right sign and 1 almost no shift, but it gave the smaller shift of Si–H in silicon the wrong sign. All are lines of O, C, Si, Ge or As, so no metal's line was checked, and none was measured at a lone defect in a bulk crystal. They are of the same bond at a surface, at an interface or in a film, where its strain, screening and charge differ. Our shift was too large in 13 of the 14 where our defect was charged (mostly O–H), and too small in 15 of the 22 where it was neutral. On 6 shifts between two forms of a guest, mostly in heavily doped or implanted samples, r²SCAN's mean miss was 2.55 eV (89%), with every sign right. Most of that miss is from two shifts in SiO₂ between forms of opposite charge, which it made about 2.5 times too large.", "known_error": "In our tests in r²SCAN, a cell about twice as large moved 35 shifts at 16 charged defects by a mean 0.02 eV (1.5% of their mean size) and at most 0.08, and 12 shifts at 6 neutral ones by a mean 0.04 eV (6%) and at most 0.15, at a deep defect in silicon. A cutoff of 600 eV with harder PAW files for the light elements moved 20 shifts by a mean 0.01 eV (0.7%). Like atoms' core levels in the perfect cells differ by up to 0.04 eV, and mostly by under 0.01, so a shift of under 0.1 eV means little. Searching 61 defects again, with three times the random moves, found a lower state at 7 of their 183 stable charges (4%).", "lines": [{"line": "V 2p", "atom": "V1", "which": "the defect's own V", "neighbours_in_r²SCAN": "1 F at 1.90 Å and 4 C at 1.94 to 1.99 Å", "Bader_charge_in_r²SCAN_e": 1.69, "against": "the line of V_Si(+1) in the same crystal", "note": "With the hole the lowest empty level lies only 0.17 eV in PBEsol above the highest filled one, at this k-point. So some charge may have fallen towards that hole, or another final state may lie close by, and this shift is less sure. With the hole in the reference the lowest empty level lies only 0.17 eV in PBEsol above the highest filled one, at this k-point. So some charge may have fallen towards that hole, or another final state may lie close by, and this shift is less sure.", "shift_eV": {"r²SCAN": -0.3, "HSE06": -0.29, "PBEsol": -0.3}, "agreement_between_methods": "The three methods agree on the sign. They span 0.01 eV, or 3% of their mean size.", "parts_in_r²SCAN_eV": {"initial_state": -0.22, "screening": -0.08}, "alignment_and_images_included_in_r²SCAN_eV": -0.29, "reference_sites_in_r²SCAN": [{"neighbours": "4 C at 1.91 to 1.92 Å", "Bader_charge_e": 1.62}], "shift_in_r²SCAN_in_a_cell_of_320_sites_eV": -0.26}, {"line": "F 1s", "atom": "F2", "which": "the defect's own F", "neighbours_in_r²SCAN": "2 Si at 1.88 Å, 1 V at 1.90 Å and 6 C at 2.26 to 2.31 Å", "Bader_charge_in_r²SCAN_e": -0.89, "against": "the line of F_C(+1) in the same crystal", "shift_eV": {"r²SCAN": -2.33, "HSE06": -2.28, "PBEsol": -2.16}, "agreement_between_methods": "The three methods agree on the sign. They span 0.17 eV, or 8% of their mean size.", "parts_in_r²SCAN_eV": {"initial_state": -2.2, "screening": -0.13}, "alignment_and_images_included_in_r²SCAN_eV": -0.29, "reference_sites_in_r²SCAN": [{"neighbours": "2 Si at 1.79 to 1.80 Å", "Bader_charge_e": -0.99}], "shift_in_r²SCAN_in_a_cell_of_320_sites_eV": -2.31}, {"line": "C 1s", "atom": "C6", "which": "the C whose bonds the defect changes most, or one of several such, which is on or near a site of its own, 2.0 Å from the nearest part of the defect", "neighbours_in_r²SCAN": "3 Si at 1.86 to 1.93 Å, 1 V at 1.97 Å and 1 F at 2.28 Å", "Bader_charge_in_r²SCAN_e": -2.27, "against": "the line of C on the same kind of site in the perfect crystal", "shift_eV": {"r²SCAN": -0.06, "HSE06": 0.02, "PBEsol": -0.05}, "shift_from_the_mean_line_of_all_its_sites_eV": {"r²SCAN": -0.08, "HSE06": -0.01, "PBEsol": -0.07}, "agreement_between_methods": "The three methods agree that it's within 0.1 eV of zero. They span 0.08 eV.", "parts_in_r²SCAN_eV": {"initial_state": 0.31, "screening": -0.37}, "alignment_and_images_included_in_r²SCAN_eV": 0.05, "reference_sites_in_r²SCAN": [{"is_this_atom's": true, "share": 0.5, "neighbours": "4 Si at 1.88 to 1.90 Å", "Bader_charge_e": -2.73, "shift_from_the_mean_eV": -0.03}, {"share": 0.5, "neighbours": "4 Si at 1.89 Å", "Bader_charge_e": -2.73, "shift_from_the_mean_eV": 0.03}], "shift_in_r²SCAN_in_a_cell_of_320_sites_eV": -0.05}], "structure_in_r²SCAN": {"shape": "One V lies on a 4-fold site of Si, with 1 F at 1.90 Å and 4 C at 1.94 to 1.99 Å. One F lies between the sites, with 2 Si at 1.88 Å, 1 V at 1.90 Å and 6 C at 2.26 to 2.31 Å. Those two atoms are 1.90 Å apart. The site of Si that holds V is of kind 2 of 2, which has 4 C at 1.89 to 1.90 Å in the perfect crystal.", "largest_force_eV_per_Å": 0.04, "triplet_above_the_closed_shell_at_this_structure_and_k_point_eV": 1.51, "nearest_and_most_shifted_atoms": {"columns": "atom, x, y and z (Å from the defect's middle), Bader charge (e), and initial-state shift (eV; C 1s, F 1s, Si 2p and V 2p) from its own site in the perfect crystal, or for one of the defect's own atoms from its reference", "rows": ["V1 -0.776 0.446 -0.320 +1.69 -0.22", "F2 0.776 -0.445 0.321 -0.89 -2.20", "Si3 2.315 0.428 -0.308 +2.76 +0.25", "Si4 0.786 -2.219 -0.308 +2.76 +0.24", "C5 -2.358 1.362 -0.966 -2.43 +0.06", "C6 -0.831 0.478 1.651 -2.27 +0.31", "C7 0.813 1.431 -1.013 -2.31 +0.00", "C8 -0.833 -1.424 -1.013 -2.31 +0.02", "C9 2.373 0.481 1.628 -2.65 -0.14", "C10 0.768 -2.293 1.627 -2.66 -0.14", "C11 2.382 -1.376 -1.006 -2.68 -0.39", "Si12 2.318 -1.338 2.219 +2.71 +0.00", "Si13 0.796 1.353 2.222 +2.71 +0.16", "Si14 -0.775 -1.366 2.221 +2.71 +0.16", "Si15 -2.318 3.131 -0.310 +2.72 +0.14", "Si16 -3.874 0.441 -0.311 +2.72 +0.16", "Si17 3.869 -2.231 -0.330 +2.74 -0.19", "Si18 0.766 -4.032 2.231 +2.75 -0.25", "Si19 3.880 1.353 2.232 +2.75 -0.24"]}, "references": {"F_C(+1)": "One F lies 0.86 Å from a 4-fold site of C, with 2 Si at 1.79 to 1.80 Å. The site of C that holds F is of kind 2 of 2, which has 4 Si at 1.89 Å in the perfect crystal.", "V_Si(+1)": "One V lies on a 4-fold site of Si, with 4 C at 1.91 to 1.92 Å. The site of Si that holds V is of kind 2 of 2, which has 4 C at 1.89 to 1.90 Å in the perfect crystal."}, "primitive_cell_Å": ["3.0779 0.0000 0.0000", "-1.5390 2.6655 0.0000", "0.0000 0.0000 10.0772"], "supercell_matrix": [[0, 4, 0], [2, -1, -1], [-5, -2, 0]], "nearest_image_Å": 12.3}, "run_times": ["r²SCAN relaxation in VASP, with core levels and a triplet's single point, 3 runs (160 to 161 atoms): 508 to 648 s each on 16 vCPUs (AMD EPYC, Intel Xeon).", "r²SCAN relaxation of the perfect cell in VASP, with core levels and Bader charges (160 atoms): 369 s on 16 vCPUs (AMD EPYC).", "r²SCAN single point in VASP, and its Bader charges in critic2, 4 runs (160 to 161 atoms): 160 to 337 s each on 16 vCPUs (AMD EPYC, Intel Xeon).", "r²SCAN single points without a core hole and with each, in VASP, from a semilocal warm-up, 4 runs (160 to 161 atoms): 423 to 2,179 s each on 16 vCPUs (AMD EPYC, Intel Xeon).", "HSE06 single point without a core hole, in VASP, from a semilocal warm-up, 4 runs (160 to 161 atoms): 336 to 836 s each on 16 vCPUs (AMD EPYC, Intel Xeon).", "HSE06 single point with a core hole, in VASP, from a semilocal warm-up, 7 runs (160 to 161 atoms): 606 to 5,241 s each on 16 vCPUs (AMD EPYC, Intel Xeon).", "PBEsol single points without a core hole and with each, in VASP, from a semilocal warm-up, 4 runs (160 to 161 atoms): 192 to 889 s each on 16 vCPUs (AMD EPYC).", "PBEsol single point without a core hole, in VASP, from a semilocal warm-up (160 atoms): 72 s on 16 vCPUs (AMD EPYC).", "r²SCAN relaxation in VASP, with core levels and a triplet's single point, 3 runs (320 to 321 atoms): 1,180 to 1,555 s each on 32 vCPUs (AMD EPYC, Intel Xeon).", "r²SCAN relaxation of the perfect cell in VASP, with core levels (320 atoms): 300 s on 32 vCPUs (Intel Xeon).", "r²SCAN single points without a core hole and with each, in VASP, from a semilocal warm-up, 4 runs (320 to 321 atoms): 524 to 3,210 s each on 32 vCPUs (AMD EPYC)."]}